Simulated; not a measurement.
{"formula": "AgAl3As2Se2", "space_group": "P-4m2", "property": "band gap under pressure", "method": {"name": "r²SCAN, from cells of slightly less and more volume with the shape and atoms relaxed, at 0 K", "program": "dft", "known_error": "In our tests of r²SCAN on nine mostly stiff crystals without moments, the gap's dE/d ln V was on average 1.0 eV from the measured one and its dE/dP 7 meV per GPa, though a soft crystal's error per GPa can be many times that."}, "notes": ["The remaining notes are on the crystal's structure and ground state.", "r²SCAN puts Cu's and Ag's filled d levels too high, so such a compound's gap is typically 0.6 to 1.1 eV too narrow, and can close."], "values": {"gap_slope_with_pressure_meV_per_GPa": 64.1, "gap_slope_with_log_volume_eV": -4.26, "least_direct_gap_slope_with_log_volume_eV": -4.26, "hydrostatic_bulk_modulus_GPa": 66.4}, "structure": {"cell": {"a": 3.989, "c": 11.963}, "sites": [["Ag", "1a", 0, 0, 0], ["Al", "1d", 0, 0, 0.5], ["Al", "2f", 0.5, 0.5, 0.2622], ["As", "2g", 0, 0.5, 0.3806], ["Se", "2g", 0, 0.5, 0.8536]], "relaxed_in": "r²SCAN", "starting_structure": "a calculated one, made by putting other elements into a structure from the Materials Project or the Crystallography Open Database and relaxing it with the learned potential PET-OMat"}, "ground_state": {"method": "r²SCAN", "program": "dft", "energy_above_hull_meV_per_atom": 18, "band_gap_eV": 1.66, "magnetic_order": "none"}, "notes_on_the_results": {"notes": ["With 2% less and more volume (steps of 0.02 in ln V), and the shape and atoms relaxed, the pressure changes by +1.39 and −1.27 GPa, which is a bulk modulus of 66.4 GPa. Each 1% of volume changes a by 0.34% and c by 0.33%.", "The r²SCAN gap changes by +84 meV when squeezed and by −86 meV when stretched, so dE/d ln V is −4.26 eV and dE/dP is 64.1 meV per GPa.", "The gap stays direct, so the least direct gap has nearly the same slope."]}, "run_times": {"this_property": ["r²SCAN relaxation in a fixed cell, 5 runs (8 atoms, 196 k-points): from 14 s (1 step) to 31 s (4 steps) on 4 vCPUs (AMD EPYC), summing to 1.8 min.", "r²SCAN single point with band energies, 3 runs (8 atoms, 50 k-points, bands at 30 k-points): 10 to 12 s each on 4 vCPUs (AMD EPYC), summing to 33 s.", "Together these used 9.5 vCPU-minutes."]}}